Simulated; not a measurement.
{"formula": "NaTlAs2O6", "space_group": "C2/c", "property": "Bader charges", "method": {"name": "r²SCAN, with Bader's analysis of the density", "program": "our DFT code", "known_error": "In our tests on over 100 crystals, our DFT code's and VASP's mean charges of an element differed by 0.01 e in the median, and by about 0.3 e at most, in perchlorates, where our DFT code's match a calculation with all the electrons."}, "notes": ["A Bader charge is not an oxidation state: in a salt it's usually smaller, and in an alloy it also counts how the atoms share the space.", "Our own script averages the atoms' charges, and gives any maximum of the density on a bond between two like atoms of a non-metal or metalloid to those atoms.", "The values leave out spin–orbit coupling.", "The remaining notes are on the crystal's structure and ground state.", "The gap in r²SCAN is typically 20 to 30% too narrow, by our tests."], "structure": {"cell": {"a": 11.105, "b": 11.649, "c": 4.922, "beta": 93.81}, "sites": [["Na", "4e", 0, 0.2024, 0.25], ["Tl", "4e", 0, 0.6092, 0.25], ["As", "8f", 0.2173, 0.0859, 0.7455], ["O", "8f", 0.122, 0.186, 0.6451], ["O", "8f", 0.1357, 0.3943, 0.2511], ["O", "8f", 0.1772, 0.0462, 0.0773]], "relaxed_in": "r²SCAN", "starting_structure": "a calculated one from the Alexandria database"}, "values": {"mean_charges_e": {"Na": 0.91, "Tl": 0.84, "As": 2.76, "O": -1.21}, "mean_basin_volumes_Å3": {"Na": 9.8, "Tl": 25.8, "As": 8.6, "O": 17.6}}, "ground_state": {"method": "r²SCAN", "program": "our DFT code", "energy_above_hull_meV_per_atom": 58, "magnetic_order": "none"}, "run_times": {"this_property": ["Our DFT code, r²SCAN single point with Bader charges (20 atoms, 135 k-points): 12 s on 16 vCPUs (Intel Xeon)."]}}